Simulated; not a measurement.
{"material": "amorphous SiO₂/largely crystalline HfO₂ with an oxide layer of 50% Be and 50% Mg", "family": "dipole layers between amorphous silica and largely crystalline hafnia", "design": {"dopant": "Mg", "codopant": "Be", "share": 50}, "added_cations_1e14_per_cm2": {"Be": 3.63, "Mg": 3.63}, "method": "Learned potentials made this structure. NEP89 quenched the two films, and PET-MAD relaxed them, and then, with every mass set to 25 u, melted the middle of the stack at 5000 K, held it at 3200 K for 4.5 ps, cooled it to 1400 K in 9 ps and then to 100 K, and relaxed it. r²SCAN at 500 eV (PAW, Γ point, dipole correction) then relaxed it for up to 12 steps, towards 0.12 eV/Å. Atoms tagged 0 stayed where the potentials put them, and those tagged 2 moved as one body. The undoped stacks' and crystalline oxides' values were calculated beforehand in the DFT code, with the same PAW files. A threshold shift is the vacuum step of a blank, which is the same stack with a layer of HfO₂, less this stack's.", "check_against_measurements": "This method missed its check: for six elements, differences between mean shifts were 0.32 V off, where 0.25 was allowed and predicting no change gives 0.44. That supports a large change's direction, and not its size. The other quantities are unchecked. No measured shift was compared for Be.", "limits": "There is no silicon channel, gate metal or fixed charge, and the layer was put at the interface by hand. The potentials have no explicit long-range electrostatics. PET-MAD's energies favour large dipoles more than r²SCAN's do, so it probably exaggerates differences between layers. The slab's free faces can set its gap. The melt's height is fixed by an assumed volume for each oxide, which the added thickness mostly repeats.", "note": "This is one small glass. Its step scatters from glass to glass by 0.6 to 1.2 V, depending on the layer, so only the mean of many is a prediction. A state's shares are as the DFT code divides it among the atoms, and another division would give other shares.", "zero_of_the_shifts": "The blank only adds HfO₂ to HfO₂, which should shift nothing, yet its vacuum step lies 0.26 ± 0.05 V from that of the stack with no layer, for an unknown cause. So the zero of these shifts is unsure by about that much, and those from the blank were mostly more negative than the measured ones. This layer's mean shift is negative from the blank and positive from the stack with no layer, so the calculation doesn't show which way it moves a threshold.", "threshold_shift_of_all_cells_V": {"mean": -0.134, "standard_error": 0.073, "cells": 125, "mean_from_the_stack_with_no_layer": 0.137}, "r2SCAN": {"vacuum_step_hafnia_less_silica_eV": -1.973, "slab_gap_eV": 3.794, "highest_filled_state_shares": {"O": 0.95, "Si": 0.02, "Hf": 0.02, "Be": 0.01, "Mg": 0.01}, "lowest_empty_state_shares": {"O": 0.37, "Si": 0.0, "Hf": 0.62, "Be": 0.0, "Mg": 0.0}, "threshold_shift_V": 0.197, "largest_force_left_eV_per_angstrom": 0.299, "dopants": {"Be": {"effective_coordination_number": 3.4, "oxygen_bond_angstrom": 1.598, "share_of_its_oxygens_on_Si": 0.77, "share_of_its_oxygens_on_Hf": 0.38}, "Mg": {"effective_coordination_number": 4.02, "oxygen_bond_angstrom": 1.999, "share_of_its_oxygens_on_Si": 0.64, "share_of_its_oxygens_on_Hf": 0.43}}, "Si_O_Si_bridges": 37, "oxygens_on_one_Si": 22, "O_O_bonds": 0}, "structure_from_the_learned_potentials": {"cell_angstrom": [10.5, 10.5, 28.0], "elements": "O O Si O Si Si Si O O O O Si O O O O O O O Si O Si O Si O Si Si O O Si O Si O O O O O Si O O Si O Si Si O O Si O O O O Si Si O O O Si O Si O O O O O O O O Si O Si Si O O O O O Hf O O Hf Hf Hf O O Hf O O O O O Hf O O Hf Hf Hf Hf O O O O O Hf O Hf O O O Hf O O O O O O O Hf Hf Hf Hf Hf O Hf Hf O O O O O O Hf O O Hf O O O Hf O O Hf O O O Be O O Mg Be Mg O O O Mg O Mg O Be Be O", "tags": "1010111001001001011010101001001001000011101110100000010011100111011000101121211111112112222112121211112112212112222211111121211111112111122111111111111111111111", "positions_angstrom": [[3.75, 1.259, 9.97], [4.858, 1.587, 7.651], [5.065, 6.934, 9.533], [4.294, 5.002, 6.73], [0.38, 4.265, 11.616], [3.307, 1.212, 11.537], [6.993, 8.51, 14.953], [9.667, 4.363, 6.134], [8.791, 8.791, 8.277], [1.788, 0.782, 11.551], [9.619, 6.216, 7.797], [8.195, 3.984, 6.755], [4.655, 6.11, 10.841], [8.882, 0.385, 5.183], [7.023, 5.058, 6.399], [9.785, 3.618, 10.585], [2.601, 3.229, 5.918], [6.204, 2.118, 13.4], [7.142, 3.24, 10.819], [2.325, 1.642, 6.019], [0.173, 8.081, 18.87], [7.65, 1.052, 6.028], [4.178, 0.258, 12.583], [9.894, 7.629, 8.534], [5.504, 8.487, 12.517], [5.708, 5.776, 6.986], [1.197, 8.036, 6.258], [10.113, 5.831, 12.094], [0.794, 8.129, 7.855], [0.125, 5.529, 6.704], [6.009, 8.194, 9.98], [8.999, 10.402, 8.283], [2.305, 1.253, 7.622], [0.072, 4.597, 15.699], [0.942, 1.291, 5.276], [7.701, 0.554, 7.58], [5.988, 5.991, 8.574], [3.509, 1.893, 8.529], [9.983, 10.167, 12.228], [7.794, 7.452, 11.861], [3.155, 5.262, 14.279], [0.524, 9.231, 5.405], [6.671, 8.601, 11.395], [7.34, 2.76, 12.383], [7.793, 4.714, 16.191], [8.339, 3.732, 8.352], [0.076, 6.189, 15.799], [3.242, 3.494, 8.538], [4.696, 9.592, 7.095], [5.389, 7.23, 6.325], [7.774, 2.646, 5.976], [4.857, 0.524, 6.393], [4.173, 8.086, 7.002], [8.159, 5.556, 10.264], [3.883, 7.493, 8.496], [3.593, 0.827, 5.41], [8.339, 3.983, 9.949], [7.577, 7.848, 16.354], [8.989, 6.614, 11.134], [1.544, 5.079, 7.364], [6.196, 0.616, 5.495], [8.481, 1.593, 12.229], [2.641, 3.854, 14.917], [9.929, 7.491, 10.147], [0.556, 6.672, 5.637], [9.238, 0.518, 9.762], [5.77, 9.54, 15.404], [10.387, 0.167, 5.763], [2.803, 8.039, 6.142], [2.924, 4.26, 7.133], [8.821, 0.285, 11.307], [10.269, 0.291, 7.373], [4.914, 2.78, 19.649], [8.381, 0.938, 19.968], [5.964, 4.52, 20.994], [9.103, 2.068, 15.033], [1.69, 6.266, 21.97], [4.852, 6.246, 19.58], [0.399, 3.462, 13.007], [1.215, 6.462, 18.477], [6.059, 6.102, 16.348], [5.687, 10.455, 17.125], [1.744, 2.208, 16.537], [8.291, 8.052, 19.983], [9.375, 1.017, 21.748], [9.769, 2.797, 17.487], [0.497, 1.029, 18.777], [5.963, 1.019, 21.001], [8.161, 2.767, 22.095], [3.019, 8.018, 21.932], [6.852, 6.272, 20.375], [4.111, 1.506, 14.96], [1.525, 6.711, 16.454], [1.69, 9.763, 21.974], [3.944, 7.998, 20.04], [6.853, 2.768, 20.376], [1.206, 2.893, 18.348], [8.159, 6.261, 22.091], [7.252, 6.176, 18.315], [2.737, 7.942, 18.338], [7.249, 9.808, 18.328], [9.674, 9.849, 17.339], [9.376, 4.518, 21.735], [2.194, 9.716, 16.581], [3.77, 2.88, 16.389], [3.015, 1.015, 21.921], [10.438, 2.759, 21.032], [3.945, 6.091, 15.492], [6.853, 9.769, 20.379], [0.303, 4.674, 18.748], [2.416, 6.184, 20.113], [8.158, 9.763, 22.101], [10.437, 6.265, 21.035], [10.437, 9.763, 21.043], [5.962, 8.019, 21.002], [0.65, 4.512, 22.808], [3.931, 4.488, 20.042], [3.999, 1.033, 20.079], [7.27, 3.043, 15.182], [8.76, 4.538, 17.988], [0.529, 2.827, 14.855], [7.509, 2.886, 18.506], [9.375, 8.018, 21.744], [8.694, 8.163, 17.957], [3.017, 4.519, 21.92], [5.024, 7.711, 17.108], [4.2, 1.2, 17.753], [2.443, 9.888, 20.039], [0.868, 0.811, 14.112], [8.385, 4.654, 20.028], [3.284, 7.927, 16.156], [4.927, 9.759, 19.407], [0.649, 1.018, 22.817], [8.753, 1.148, 17.941], [1.899, 6.066, 13.675], [5.463, 3.955, 16.043], [3.007, 4.128, 18.099], [1.688, 2.764, 21.968], [0.648, 8.012, 22.816], [7.087, 1.271, 16.559], [1.2, 9.742, 18.278], [9.716, 6.444, 17.224], [7.781, 3.937, 13.402], [2.416, 2.632, 20.077], [0.796, 0.432, 12.574], [3.41, 8.896, 14.361], [8.055, 9.346, 14.171], [2.586, 0.182, 14.902], [4.64, 1.728, 13.427], [3.598, 4.463, 11.441], [4.307, 5.072, 13.188], [3.804, 2.592, 12.231], [7.416, 9.992, 11.233], [5.496, 6.486, 12.745], [1.762, 4.572, 10.973], [9.294, 0.27, 14.098], [6.351, 7.009, 14.518], [4.374, 9.342, 13.217], [0.46, 6.407, 13.383], [10.131, 6.996, 14.521]]}, "structure_after_r2SCAN": {"cell_angstrom": [10.5, 10.5, 28.0], "elements": "O O Si O Si Si Si O O O O Si O O O O O O O Si O Si O Si O Si Si O O Si O Si O O O O O Si O O Si O Si Si O O Si O O O O Si Si O O O Si O Si O O O O O O O O Si O Si Si O O O O O Hf O O Hf Hf Hf O O Hf O O O O O Hf O O Hf Hf Hf Hf O O O O O Hf O Hf O O O Hf O O O O O O O Hf Hf Hf Hf Hf O Hf Hf O O O O O O Hf O O Hf O O O Hf O O Hf O O O Be O O Mg Be Mg O O O Mg O Mg O Be Be O", "tags": "1010111001001001011010101001001001000011101110100000010011100111011000101121211111112112222112121211112112212112222211111121211111112111122111111111111111111111", "positions_angstrom": [[3.702, 1.288, 9.992], [4.858, 1.587, 7.651], [5.046, 6.92, 9.519], [4.294, 5.002, 6.73], [0.28, 4.379, 11.607], [3.252, 1.218, 11.558], [6.805, 8.576, 14.725], [9.667, 4.363, 6.134], [8.791, 8.791, 8.277], [1.761, 0.701, 11.614], [9.619, 6.216, 7.797], [8.195, 3.984, 6.755], [4.607, 6.088, 10.817], [8.882, 0.385, 5.183], [7.023, 5.058, 6.399], [9.706, 3.663, 10.607], [2.601, 3.229, 5.918], [6.041, 2.224, 13.325], [7.059, 3.267, 10.743], [2.325, 1.642, 6.019], [-0.327, 8.272, 18.808], [7.65, 1.052, 6.028], [4.205, 0.353, 12.595], [9.894, 7.629, 8.534], [5.435, 8.54, 12.47], [5.708, 5.776, 6.986], [1.197, 8.036, 6.258], [10.035, 5.909, 12.074], [0.794, 8.129, 7.855], [0.125, 5.529, 6.704], [5.973, 8.19, 9.947], [8.999, 10.402, 8.283], [2.305, 1.253, 7.622], [-0.362, 4.601, 15.887], [0.942, 1.291, 5.276], [7.701, 0.554, 7.58], [5.988, 5.991, 8.574], [3.509, 1.893, 8.529], [9.849, 10.202, 12.181], [7.782, 7.578, 11.81], [2.968, 5.445, 14.357], [0.524, 9.231, 5.405], [6.596, 8.655, 11.355], [7.218, 2.821, 12.311], [7.47, 4.885, 16.061], [8.339, 3.732, 8.352], [-0.347, 6.212, 15.815], [3.242, 3.494, 8.538], [4.696, 9.592, 7.095], [5.389, 7.23, 6.325], [7.774, 2.646, 5.976], [4.857, 0.524, 6.393], [4.173, 8.086, 7.002], [8.098, 5.606, 10.258], [3.883, 7.493, 8.496], [3.593, 0.827, 5.41], [8.281, 4.035, 9.93], [7.062, 8.087, 16.294], [8.926, 6.686, 11.105], [1.544, 5.079, 7.364], [6.196, 0.616, 5.495], [8.346, 1.628, 12.225], [2.402, 4.031, 14.935], [9.929, 7.501, 10.137], [0.556, 6.672, 5.637], [9.191, 0.569, 9.748], [5.6, 9.708, 14.77], [10.387, 0.167, 5.763], [2.803, 8.039, 6.142], [2.924, 4.26, 7.133], [8.702, 0.332, 11.262], [10.269, 0.291, 7.373], [4.472, 2.947, 19.522], [7.894, 1.135, 19.835], [5.49, 4.704, 20.876], [8.803, 2.176, 15.067], [1.215, 6.45, 21.852], [4.4, 6.44, 19.416], [0.245, 3.654, 13.038], [0.727, 6.664, 18.449], [5.862, 6.162, 16.235], [5.098, 10.525, 16.658], [1.43, 2.311, 16.417], [7.793, 8.244, 19.845], [8.9, 1.202, 21.63], [9.361, 2.794, 17.653], [0.625, 1.198, 18.834], [5.488, 1.204, 20.883], [7.686, 2.952, 21.977], [2.545, 8.202, 21.814], [6.378, 6.456, 20.257], [3.959, 1.48, 15.027], [1.1, 6.724, 16.441], [1.215, 9.948, 21.856], [3.472, 8.202, 19.963], [6.378, 2.953, 20.258], [0.862, 3.048, 18.242], [7.684, 6.446, 21.973], [6.755, 6.332, 18.164], [2.25, 8.105, 18.224], [6.674, 10.064, 18.136], [9.237, 10.146, 17.406], [8.902, 4.702, 21.618], [1.578, 9.803, 16.387], [3.476, 3.021, 16.393], [2.541, 1.2, 21.804], [9.964, 2.944, 20.914], [3.758, 6.286, 15.602], [6.378, 9.954, 20.261], [-0.101, 4.833, 18.685], [1.968, 6.343, 20.014], [7.684, 9.948, 21.983], [9.963, 6.449, 20.917], [9.962, 9.948, 20.926], [5.488, 8.204, 20.884], [0.175, 4.697, 22.69], [3.494, 4.665, 19.96], [3.538, 1.199, 19.961], [6.947, 3.164, 15.054], [8.426, 4.625, 17.897], [0.218, 2.934, 14.834], [6.974, 3.096, 18.325], [8.9, 8.202, 21.626], [8.25, 8.417, 17.864], [2.543, 4.704, 21.802], [4.457, 8.634, 16.9], [3.792, 1.267, 17.66], [2.012, 9.916, 19.99], [0.577, 0.996, 14.024], [7.924, 4.826, 19.892], [2.766, 8.113, 16.028], [4.437, 9.934, 19.488], [0.175, 1.202, 22.699], [8.021, 1.313, 17.74], [1.752, 6.349, 13.806], [5.171, 4.065, 15.913], [2.69, 4.21, 17.95], [1.214, 2.949, 21.85], [0.174, 8.196, 22.698], [6.608, 1.432, 16.275], [0.799, 9.889, 18.192], [9.238, 6.624, 17.16], [7.626, 4.025, 13.306], [2.018, 2.976, 20.017], [0.638, 0.486, 12.526], [3.157, 9.127, 14.356], [8.077, 9.302, 14.174], [2.236, 0.354, 14.861], [4.501, 1.753, 13.426], [3.489, 4.498, 11.483], [4.089, 5.219, 13.244], [3.623, 2.638, 12.274], [7.282, 10.08, 11.172], [5.286, 6.571, 12.666], [1.675, 4.669, 10.99], [9.077, 0.397, 14.03], [6.212, 7.024, 14.398], [4.481, 9.538, 13.468], [0.286, 6.472, 13.41], [9.787, 6.91, 14.459]]}, "run_times": ["melt and quench of 2 cells with the learned potential PET-MAD, 64 runs (160 atoms): 2,148 to 7,943 s each on 4 vCPUs (AMD EPYC, Intel Xeon).", "r²SCAN relaxation, 126 runs (160 atoms): 101 to 791 s each on 16 vCPUs (AMD EPYC, Intel Xeon).", "HSE06 single point, 4 runs (160 atoms): 426 to 880 s each on 16 vCPUs (AMD EPYC, Intel Xeon)."]}